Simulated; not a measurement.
{"formula": "Ga0.622In0.378Sb", "space_group": "F-43m", "property": "random alloy", "of": {"alloy": "Ga1-xInxSb", "x": 0.378}, "method": {"name": "r²SCAN+rVV10 on a special quasirandom cell of 90 atoms, at 0 K and without the entropy of mixing; the gap is HSE06's without spin–orbit coupling, self-consistent on one k-point, plus what a dense mesh adds in the end members, and with degenerate band edges averaged", "program": "The DFT code, and icet 4.0 for the arrangement", "known_error": "In our tests on 14 alloys of tetrahedral semiconductors, the gap (with spin–orbit coupling, where that was calculated) was on average 0.2 eV narrower than the measured one (mostly at low temperature); outside the nitrides the bowing was on average 0.1 eV off, and usually too small; and six alloys' interaction parameters lay on average 0.03 eV from those fitted to phase diagrams, usually above."}, "notes": ["The gap with spin–orbit coupling is HSE06's, less the 0.22 eV that the coupling takes from the end members' gaps in r²SCAN+rVV10, in proportion.", "The distances are means over each shared site's 4 nearest atoms.", "The formation energy is relative to α-Ga, fcc In and rhombohedral Sb.", "Our list of phases has no other structure of this formula, so none was compared."], "structure": {"cell": {"a": 6.262}, "sites": [[{"Ga": 0.622, "In": 0.378}, "4a", 0, 0, 0], ["Sb", "4c", 0.25, 0.25, 0.25]], "relaxed_in": "r²SCAN+rVV10", "starting_structure": "one between the relaxed GaSb and InSb, both begun in the structure of GaSb, which is a calculated one from the Materials Project"}, "values": {"band_gap_eV": 0.57, "band_gap_with_spin_orbit_eV": 0.35, "gap_type": "direct", "valence_top_at": "Γ", "conduction_bottom_at": "Γ", "gaps_to_the_conduction_edge_at_other_points_eV": {"L": 1.0}, "bowing_at_this_x_eV": 0.5, "end_members_gaps_in_this_structure_eV": {"GaSb": 0.87, "InSb": 0.37}, "mixing_energy_meV_per_atom": 13.3, "interaction_parameter_eV_per_shared_site": 0.114, "formation_energy_eV_per_atom": -0.191, "density_g_per_cm3": 5.64, "volume_Å3_per_atom": 30.69, "volume_above_vegards_law_percent": 0.0, "mean_nearest_neighbour_distances_Å": {"Ga–Sb": 2.66, "In–Sb": 2.8}}, "ground_state": {"method": "r²SCAN+rVV10", "program": "dft", "energy_above_hull_meV_per_atom": 13}, "notes_on_the_results": {"notes": ["The structure is the supercell's average, in GaSb's symmetry, and the atoms lie up to 0.24 Å from its sites. A learned potential took the relaxation's first steps, and DFT finished it."]}, "run_times": {"this_property": ["r²SCAN+rVV10 single point, 9 runs (2 atoms): from 2 s (6×6×6 k-mesh) to 9 s (360 k-points) on 4 vCPUs, summing to 43 s.", "r²SCAN+rVV10 relaxation, 2 runs (2 atoms, 4 steps): 8 s (7×7×7 k-mesh) and 13 s (11×11×11 k-mesh) on 4 vCPUs.", "r²SCAN+rVV10 relaxation (90 atoms, 2×2×2 k-mesh, 4 steps): 12 min on 16 vCPUs (AMD EPYC).", "r²SCAN+rVV10 single point with band energies, 7 runs (2 atoms): from 2 s (7×7×7 k-mesh, bands at 2 k-points) to 14 s (7×7×7 k-mesh, bands at 83 k-points) on 4 vCPUs, summing to 34 s.", "r²SCAN+rVV10 single point with band energies (90 atoms, 1 k-point, bands at 9 k-points): 8.1 min on 16 vCPUs (AMD EPYC).", "r²SCAN+rVV10+SOC single point with band energies, 4 runs (2 atoms): from 7 s (6×6×6 k-mesh, bands at 8 k-points) to 12 s (45 k-points, bands at 4 k-points) on 4 vCPUs, summing to 40 s.", "The learned potential PET-MAD, first guess at the structure, which DFT may not use (2 atoms): 13 s on 4 vCPUs (AMD EPYC).", "The learned potential PET-MAD, relaxations of the shaken end members, with the choice of their supercell (90 atoms): 48 s on 4 vCPUs (AMD EPYC).", "HSE06 single point with band energies, 4 runs (2 atoms, bands at 4 k-points): from 10 s (6×6×6 k-mesh) to 22 s (7×7×7 k-mesh) on 16 vCPUs (AMD EPYC), summing to 58 s.", "icet and the learned potential PET-MAD, search for a special quasirandom structure, and its relaxation to start DFT from (90 atoms): 52 s on 4 vCPUs (AMD EPYC).", "HSE06 single point with unfolded bands (90 atoms, 1 k-point, bands at 3 k-points): 51 min on 32 vCPUs (AMD EPYC).", "Together these used 33 vCPU-hours.", "Of these, the runs added for a random alloy's supercell used 33 vCPU-hours.", "Its runs, timed or not, include those on its pure end members."]}}